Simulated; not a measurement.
{"formula": "LaMg5Rh6", "space_group": "Cmmm", "property": "electric field gradients and quadrupole couplings", "method": {"name": "r²SCAN", "program": "dft", "known_error": "In our tests on 74 crystals, 83 quadrupole couplings of various elements lay typically 10% from the measured ones, and within 25% four times in five, though small ones can be far off."}, "notes": ["The gradients are for atoms at rest. Vzz is the tensor's principal value of largest size. A coupling is the size of eQVzz/h, for the isotope's tabulated quadrupole moment Q (Stone, IAEA, INDC(NDS)-0833, 2021). A site's number counts its element's sites in the structure's order."], "caution": "Some of these results are doubtful; see the notes after them.", "structure": {"cell": {"a": 4.473, "b": 13.408, "c": 6.387}, "sites": [["La", "2a", 0, 0, 0], ["Mg", "2d", 0, 0, 0.5], ["Mg", "4i", 0, 0.3257, 0], ["Mg", "4j", 0, 0.3328, 0.5], ["Rh", "4l", 0, 0.5, 0.2627], ["Rh", "8n", 0, 0.1696, 0.2578]], "relaxed_in": "r²SCAN", "starting_structure": "a calculated one from the Alexandria database"}, "values": {"sites": {"La": {"Vzz_1e21_V_per_m2": 3.3, "asymmetry": 0.69, "Vzz_axis": "along c", "isotope": "139La", "quadrupole_coupling_size_MHz": 16.4, "highest_NQR_line_MHz": 3.34}, "Mg1": {"Vzz_1e21_V_per_m2": 0.57, "asymmetry": 0.05, "isotope": "25Mg", "quadrupole_coupling_size_MHz": 2.76, "highest_NQR_line_MHz": 0.828}, "Mg2": {"Vzz_1e21_V_per_m2": -0.24, "asymmetry": 0.41, "isotope": "25Mg", "quadrupole_coupling_size_MHz": 1.16, "highest_NQR_line_MHz": 0.336}, "Mg3": {"Vzz_1e21_V_per_m2": -0.15, "asymmetry": 0.2, "isotope": "25Mg", "quadrupole_coupling_size_MHz": 0.727, "highest_NQR_line_MHz": 0.216}, "Rh1": {"Vzz_1e21_V_per_m2": -5.98, "asymmetry": 0.76}, "Rh2": {"Vzz_1e21_V_per_m2": 5.12, "asymmetry": 0.11}}}, "ground_state": {"method": "r²SCAN", "program": "dft", "energy_above_hull_meV_per_atom": 21, "magnetic_order": "none"}, "notes_on_the_results": {"notes": ["At La, a coarser mesh of k-points changes the gradient by 7%.", "At Mg1, Mg2, Mg3, Rh1 and Rh2, a coarser mesh of k-points may change the gradient by up to a quarter, or by 0.04 × 10²¹ V/m² where it is small."]}, "run_times": {"this_property": ["r²SCAN single point with electric field gradients, 2 runs (12 atoms): 12 s (480 k-points) and 17 s (960 k-points) on 16 vCPUs (AMD EPYC)."]}}